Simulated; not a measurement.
{"formula": "ZnSn", "space_group": "P6_3/mmc", "property": "Mössbauer parameters", "of": {"nucleus": "119Sn"}, "method": {"name": "r²SCAN", "program": "dft", "known_error": "In our tests its isomer shifts missed 27 measured ones by 0.12 mm/s on average, and its splittings were typically a quarter off, and too large for tin(II)."}, "notes": ["The parameters are for atoms at rest. Velocities are for the γ ray of 23.87 keV. The splitting has the sign of eQVzz, for the excited level's tabulated quadrupole moment Q of −132 mb (Stone, IAEA, INDC(NDS)-0833, 2021).", "The isomer shift is against CaSnO₃ or SnO₂, from the density at the nucleus by a straight line that is fitted to the measured shifts of 27 sites. How well it ranks similar crystals hasn't been tested.", "Spin–orbit coupling is left out, which can move the gradients at and beside Sn. In our tests it moved some heavy elements' by next to nothing, and Bi's in Bi₂Se₃ by over half.", "The remaining notes are on the crystal's structure and ground state.", "r²SCAN puts grey tin, the reference for Sn, about 0.1 eV per atom too far below white tin, the metal (against the real difference in Mehl et al., arXiv:2010.07168). So a metal's formation energy can be about 0.1 eV too high for each Sn atom, as our fit to measured intermetallics also finds, with a wide scatter. That changes its energy above the hull only where elemental Sn is a competing phase."], "values": {"sites": {"Sn": {"isomer_shift_mm_per_s": 2.51, "quadrupole_splitting_mm_per_s": -0.35, "Vzz_1e21_V_per_m2": 4.25, "asymmetry": 0, "Vzz_axis": "along c"}}}, "structure": {"cell": {"a": 4.411, "c": 5.171}, "sites": [["Zn", "2a", 0, 0, 0], ["Sn", "2c", "1/3", "2/3", 0.25]], "relaxed_in": "r²SCAN", "starting_structure": "a calculated one from the Alexandria database"}, "ground_state": {"method": "r²SCAN", "program": "dft", "energy_above_hull_meV_per_atom": 110, "magnetic_order": "none"}, "notes_on_the_results": {"notes": ["By Löwdin's projections, Sn's valence shell holds 1.80 s and 3.02 p electrons, of which the p orbital along the axis of Vzz holds 0.92 electrons, and the two across it 1.05 each on average. These counts move charge from anions to cations, so they compare only between sites with like neighbours, and to about 0.03 electron. In our tests an imbalance of under 0.2 electron followed the gradient poorly. In a few test crystals an s electron was worth about +3.6 mm/s of shift, and a p electron −0.4."]}, "run_times": {"this_property": ["r²SCAN single point with electric field gradients (4 atoms, 13,750 k-points): 10 s on 16 vCPUs (AMD EPYC).", "r²SCAN single point with electric field gradients (4 atoms, 5,776 k-points): 17 s on 4 vCPUs (AMD EPYC).", "r²SCAN single point (4 atoms, 2,925 k-points): 16 s on 4 vCPUs (AMD EPYC).", "Together these used 4.9 vCPU-minutes."]}}